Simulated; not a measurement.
{"formula": "MoRh2B4", "space_group": "Immm", "property": "electric field gradients and quadrupole couplings", "method": {"name": "r²SCAN", "program": "dft", "known_error": "In our tests on 74 crystals, 83 quadrupole couplings of various elements lay typically 10% from the measured ones, and within 25% four times in five, though small ones can be far off."}, "notes": ["The gradients are for atoms at rest. Vzz is the tensor's principal value of largest size. A coupling is the size of eQVzz/h, for the isotope's tabulated quadrupole moment Q (Stone, IAEA, INDC(NDS)-0833, 2021). A site's number counts its element's sites in the structure's order."], "caution": "Some of these results are doubtful; see the notes after them.", "values": {"sites": {"Mo": {"Vzz_1e21_V_per_m2": 4.44, "asymmetry": 0.01, "isotope": "95Mo", "quadrupole_coupling_size_MHz": 2.36, "highest_NQR_line_MHz": 0.709}, "Rh": {"Vzz_1e21_V_per_m2": 3.21, "asymmetry": 0.28}, "B1": {"Vzz_1e21_V_per_m2": 0.09, "asymmetry": 0.33, "Vzz_axis": "along a", "isotope": "11B", "quadrupole_coupling_size_MHz": 0.093, "highest_NQR_line_MHz": 0.047}, "B2": {"Vzz_1e21_V_per_m2": 0.19, "asymmetry": 0.13, "Vzz_axis": "along b", "isotope": "11B", "quadrupole_coupling_size_MHz": 0.188, "highest_NQR_line_MHz": 0.094}}}, "structure": {"cell": {"a": 3.128, "b": 3.22, "c": 12.886}, "sites": [["Mo", "2a", 0, 0, 0], ["Rh", "4j", 0.5, 0, 0.1831], ["B", "4i", 0, 0, 0.4303], ["B", "4j", 0.5, 0, 0.3548]], "relaxed_in": "r²SCAN", "starting_structure": "a calculated one from the Alexandria database"}, "ground_state": {"method": "r²SCAN", "program": "dft", "energy_above_hull_meV_per_atom": 64, "magnetic_order": "none"}, "notes_on_the_results": {"notes": ["By Löwdin's projections, B1's p orbital along the axis of Vzz holds 0.84 electrons, and the two across it 0.87 each on average; B2's p orbital along the axis of Vzz holds 0.85 electrons, and the two across it 0.85 each on average. These counts move charge from anions to cations, so they compare only between sites with like neighbours, and to about 0.03 electron. In our tests an imbalance of under 0.2 electron followed the gradient poorly.", "At Mo and Rh, a coarser mesh of k-points may change the gradient by up to a quarter, or by 0.04 × 10²¹ V/m² where it is small."]}, "run_times": {"this_property": ["r²SCAN single point with electric field gradients, 2 runs (7 atoms): 5 s (3,087 k-points) and 7 s (6,561 k-points) on 16 vCPUs (AMD EPYC).", "r²SCAN single point (7 atoms, 1,280 k-points): 12 s on 4 vCPUs (AMD EPYC).", "Together these used 4.0 vCPU-minutes."]}}